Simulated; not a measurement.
{"formula": "YPdGe3", "space_group": "Cmmm", "property": "relaxed structure and formation energy", "method": {"name": "r²SCAN", "program": "dft", "known_error": "On alloys and other crystals with few anions or none in our tests, it missed measured formation enthalpies by 0.05 eV per atom and volumes by 1.5% on average. Its competing phases and elements may have used any of our builds. Put on one zero, their energies agreed within 0.13 meV per atom in nine of ten, but about one magnetic run in fifty ended in another state."}, "notes": ["A learned potential took the relaxation's first steps, and DFT finished it. No distortion of lower symmetry was looked for, except any that an order of spins or orbitals brings, so the crystal may be unstable against one.", "The hull is built from a list of measured and predicted phases of these elements, in the same method. Most of those were relaxed by a learned potential and then loosely by DFT, which in a few left the potential's cell as it was.", "In our tests the cohesive energies of 22 transition metals missed by 0.4 eV per atom on average, and a compound carries its elements' errors in proportion.", "The states at the Fermi level are averaged over about 0.1 eV.", "A label such as Ge1 counts that element's sites, in the structure's order.", "The formation energy is relative to hcp Y (ferromagnetic in r²SCAN, unlike the real metal; the moments lower that metal by about 40 meV per Y atom), fcc Pd (ferromagnetic in r²SCAN, unlike the real metal; the moments lower that metal by about 10 meV per Pd atom) and diamond Ge.", "Our list of phases has no other structure of this formula, so none was compared."], "structure": {"cell": {"a": 4.216, "b": 22.321, "c": 4.161}, "sites": [["Y", "4i", 0, 0.1694, 0], ["Pd", "4j", 0, 0.3865, 0.5], ["Ge", "4i", 0, 0.4452, 0], ["Ge", "4j", 0, 0.0552, 0.5], ["Ge", "4j", 0, 0.2789, 0.5]], "relaxed_in": "r²SCAN", "before_relaxation": {"source": "a guess, made by putting other elements into another crystal's structure, and relaxing or resizing it with learned potentials", "space_group": "Cmmm", "cell": {"a": 4.226, "b": 22.261, "c": 4.171}, "sites": [["Y", "4i", 0, 0.1701, 0], ["Pd", "4j", 0, 0.3872, 0.5], ["Ge", "4i", 0, 0.4451, 0], ["Ge", "4j", 0, 0.0554, 0.5], ["Ge", "4j", 0, 0.2788, 0.5]]}}, "values": {"formation_energy_eV_per_atom": -0.587, "energy_above_hull_meV_per_atom": 59, "cohesive_energy_eV_per_atom": 4.56, "band_gap_eV": 0.0, "states_at_fermi_level_per_eV_per_atom": 0.24, "unenhanced_sommerfeld_coefficient_mJ_per_K2_per_mol_of_atoms": 0.57, "density_g_per_cm3": 7.01, "volume_Å3_per_atom": 19.58, "magnetic_order": "none", "dimensions_of_bonding": 3, "is_polar": false, "nearest_neighbours_Å": {"Pd–Ge": 2.4, "Ge–Ge": 2.45, "Y–Ge": 3.18}, "neighbours": {"Y": "10 Ge at 3.18 to 3.31 Å and 4 Pd at 3.21 Å", "Pd": "5 Ge (1 at 2.40, 2 at 2.46 and 2 at 2.48 Å) and 4 Y at 3.21 Å", "Ge1": "1 Ge at 2.45 Å, 2 Pd at 2.46 Å and 2 Y at 3.31 Å [4 more Ge at 2.96 Å]", "Ge2": "1 Ge at 2.46 Å, 2 Pd at 2.48 Å and 2 Y at 3.29 Å [4 more Ge at 2.96 Å]", "Ge3": "1 Pd at 2.40 Å, 2 Ge at 2.47 Å and 6 Y (4 at 3.18 and 2 at 3.21 Å)"}, "lowest_mixture_of_other_formulas": [{"formula": "Y2PdGe6", "space_group": "Cmce", "share_of_atoms": 0.6, "formation_energy_eV_per_atom": -0.611, "structure_is_by_analogy": true}, {"formula": "YPd2Ge2", "space_group": "I4/mmm", "share_of_atoms": 0.333, "formation_energy_eV_per_atom": -0.837, "structure_is_by_analogy": true}, {"formula": "Ge", "share_of_atoms": 0.067}], "energy_above_that_mixture_meV_per_atom": 59}, "notes_on_the_results": {"notes": ["The relaxed crystal is itself among the listed phases, one built by analogy with a form of YNiGe₃.", "No lower state came from starting with parallel spins."]}, "run_times": {"relaxation_and_ground_state": ["The learned potential PET-MAD, first guess at the structure, which DFT may not use (10 atoms): 17 s on 4 vCPUs (AMD EPYC).", "r²SCAN single point, 5 runs (10 atoms): from 13 s (243 k-points, light settings) to 23 s (243 k-points, spin-polarised, light settings) on 4 vCPUs (AMD EPYC), summing to 92 s.", "r²SCAN relaxation, 2 runs (10 atoms): 11 s (243 k-points, 6 steps) and 15 s (480 k-points, 4 steps) on 16 vCPUs (AMD EPYC).", "r²SCAN single point with band energies (10 atoms, 240 k-points, bands at 194 k-points): 13 s on 16 vCPUs (AMD EPYC).", "Together these used 18 vCPU-minutes."]}}